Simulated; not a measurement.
{"formula": "BaZn2Si2O7", "space_group": "Cmcm", "property": "band gap", "method": {"name": "HSE06, without phonons or spin–orbit coupling, but for the values that name the coupling", "program": "dft"}, "notes": ["Coordinates of k are in the reciprocal axes of the conventional cell."], "structure": {"cell": {"a": 12.96, "b": 7.838, "c": 6.625}, "sites": [["Ba", "4c", 0, 0.2335, 0.25], ["Zn", "8e", 0.2747, 0, 0], ["Si", "8g", 0.1187, 0.7962, 0.25], ["O", "4c", 0, 0.8811, 0.25], ["O", "8g", 0.1929, 0.9663, 0.25], ["O", "16h", 0.1317, 0.3104, 0.5445]], "relaxed_in": "r²SCAN", "starting_structure": "a calculated one from the Materials Project"}, "values": {"band_gap_eV": 5.27, "gap_type": "indirect", "valence_top_at": "zone-boundary point k = (1, 0, 0)", "conduction_bottom_at": "Γ", "least_direct_gap_eV": 5.43, "least_direct_gap_at": "Γ", "band_gap_with_spin_orbit_eV": 5.27}, "ground_state": {"method": "r²SCAN", "program": "dft", "energy_above_hull_meV_per_atom": 0, "band_gap_eV": 4.02, "magnetic_order": "none"}, "notes_on_the_results": {"notes": ["Spin–orbit coupling doesn't change the gap in r²SCAN on this structure, and so is taken not to change HSE06's.", "The remaining notes are on the crystal's structure and ground state.", "The crystal's relaxation began in space group Cmc2_1 with 24 atoms in the primitive cell, and ended within 0.03 Å of the higher symmetry of space group Cmcm."], "on_the_method": {"known_error": "In our tests on crystals other than halides to which it gave 4 to 6 eV, HSE06 missed 14 measured band gaps by 0.4 eV on average, nearly always too narrow, and 28 edges of absorption by as much, either way."}}, "run_times": {"this_property": ["HSE06 single point with band energies (24 atoms, 3×3×3 k-mesh, bands at 1 k-point): 51 s on 16 vCPUs (AMD EPYC).", "r²SCAN+SOC single point with band energies (24 atoms, 36 k-points, with a search for the band edges): 5.7 min on 16 vCPUs (AMD EPYC).", "Together these used 1.8 vCPU-hours.", "Of these, the runs added for a study of the band edges with spin–orbit coupling used 91 vCPU-minutes."]}}